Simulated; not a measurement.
{"formula": "Sc", "space_group": "P6_3/mmc", "property": "sound speeds, the Debye temperature, and rough estimates of the thermal conductivity", "method": {"name": "Christoffel's equation for sound, starting from the crystal as relaxed in MS2", "program": "VASP 6.6.1", "run_in": "MS2", "by_quantity": ["Debye temperature, longitudinal speed of sound, transverse speed of sound: MS2, from the elastic constants"], "in_general": "The elastic constants, from strained cells in the ground state's own method, give the speeds and the Debye temperature. Cahill's model gives the conductivity of a glass, and Slack's formula a rough one for the crystal, with no scattering calculated and the anharmonicity guessed from Poisson's ratio. In our test on 51 measured crystals, with r²SCAN's elastic constants, Slack's was typically off by a factor of 2.6, either way. The ground state's own program gives the stresses. Our own scripts fit the elastic constants to them, and apply the published formulas.", "caveats": ["In our tests on magnetic metals, MS2's runs in VASP on one structure settled in states up to 0.17 eV per atom apart."]}, "structure": {"cell": {"a": 3.286, "c": 5.307}, "sites": [["Sc", "2c", "1/3", "2/3", 0.25]], "relaxed_in": "MS2", "starting_structure": "a measured one from the Crystallography Open Database"}, "values": {"longitudinal_sound_speed_of_a_polycrystal_in_km/s": 6.07, "shear_sound_speed_of_a_polycrystal_in_km/s": 3.6, "Debye_mean_of_the_sound_speeds_in_km/s": 3.99, "highest_sound_speed_in_any_direction_in_km/s": 6.25, "lowest_sound_speed_in_any_direction_in_km/s": 3.39, "acoustic_impedance_of_a_polycrystal_in_MRayl": 18.3, "Debye_temperature_from_the_elastic_constants_in_K": 407, "least_lattice_thermal_conductivity_at_300_K_by_Cahill's_model_in_W/(m_K)": 0.78, "lattice_thermal_conductivity_at_300_K_by_Slack's_formula_in_W/(m_K)": null}, "notes_on_the_results": {"notes": ["Sound, from the elastic constants by VASP's MS2: in a polycrystal 6.07 km/s lengthwise and 3.60 in shear, from a bulk modulus of 58.7 GPa, a shear modulus of 39.1 GPa and a density of 3.01 g/cm³. Its acoustic impedance is 18.3 MRayl.", "The three waves' speeds in km/s are 6.12, 3.63 and 3.39 along a; 6.25, 3.63 and 3.63 along c. Over all directions they range from 3.39 to 6.25.", "Debye temperature: 407 K, from a mean speed of 3.99 km/s, which is over the single crystal's directions and weights the slowest waves most.", "Cahill's model gives 0.78 W/(m K) at 300 K for the conductivity that its lattice would have as a glass, which is roughly the least that it could have.", "In MS2 it is a metal, whose electrons carry and scatter heat, so Slack's estimate is left out."]}, "run_times": {"this_calculation": ["The learned potential PET-OMat, finite-difference Hessian to precondition DFT's relaxation, 5 runs (2 atoms): 1 to 11 s each on 4 vCPUs (Intel Xeon), summing to 24 s.", "VASP, MS2 relaxation in a fixed cell for the elastic constants, 3 runs (2 atoms, 10,000 k-points, spin-polarised, 1 step): 2.4 to 4.2 min each on 16 vCPUs, summing to 10 min.", "VASP, MS2 relaxation in a fixed cell for the elastic constants, 2 runs (2 atoms, 10,000 k-points, spin-polarised, 3 steps): 28 to 31 min each on 32 vCPUs (AMD EPYC).", "Together these used 34 vCPU-hours."]}}